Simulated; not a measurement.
{"fragment": "SiHCl2", "formula": "SiHCl2", "covered_by": "Cl*, 10 in the cell, or 8.1 a nm²", "face": "tetragonal MoSi₂(112)", "about": "Part of a network of reactions for the thermal atomic layer deposition of MoSi2 on itself. The slab was cut from the crystal at rev-vdW-DF2's lattice (a = 3.215, c = 7.867 Å), and is 8.3 Å thick, with its lowest 57% of atoms held and Si outermost. In rev-vdW-DF2 it had the lowest surface energy of 19 endings of 9 low-index faces that aren't polar, each in its smallest cell, at chemical potentials midway between those of the film's equilibria with its two neighbouring solids. In rev-vdW-DF2's tests of this slab with Cl, CO and an adatom, a finer k-mesh than the energies' moved an energy of adsorption by up to 0.02 eV (1.8%), a wider cell (where the site was the same) by 0.03 eV (2.3%), and more held layers by 0.09 eV (7.4%), where the percentages are of those energies' mean size. Its outer atoms shift off their symmetric places, in patterns that lie within 0.02 eV a cell of one another. The film is taken to be this form of the crystal, though it may grow in another, or be amorphous.", "method": "Plane-wave PAW DFT in our DFT code. rev-vdW-DF2 made the structures and vibrations, from starts that learned potentials proposed, and r²SCAN+rVV10, optB88-vdW and RPBE are single points on those structures. optB88-vdW is close kin to rev-vdW-DF2, so their agreement shows little. RPBE has no dispersion, so it binds large fragments too weakly, to the slab and to each other. A star marks what is adsorbed. Energies are electronic, with no zero-point energy unless they say so. PET-MAD ran with D3 dispersion. The slab is Mo24Si60, with its lowest 48 atoms held, in a cell of 1.24 nm² by 25 Å, with a dipole correction. Its k-mesh is 2×2 shifted for structures and 3×3 for energies, which are extrapolated from a Gaussian smearing of 0.2 eV. Each energy had a search for lower electronic states. rev-vdW-DF2's also tested for a magnet, and the other methods have spin only where it found one. In a bond or a structure the slab's atoms are marked (s) and the layer's (l), and z is from the slab's highest atom under the layer alone. Atoms count as bonded within 1.22 times the sum of their covalent radii plus 0.1 Å, and hollows of different stacking aren't told apart. Wavenumbers are with the slab held still, so by the reduced mass the stretch of a bond to one of its atoms is too low, by up to about half where that atom is much the lighter. The layer is held still too, so the stretch of a heavy atom's bond to one of its light atoms can be several times too low. The layer's copies are spectators, and whatever the equation names is added to them. Every structure has that same count, which stay whole on the slab but are arranged anew, and its energy is taken against the layer alone, as its own search arranged it, which needn't be the lowest way. What is added can squeeze the spectators into the rest of a small cell, which can cost more than on a wide face at this coverage. Only a metal atom that is added, bare or in a complex, may bond to spectators, and not if one of its ligands is their like. Any other bond to one counts as another species, and so as another step. Whether such a layer would form, or last at a process's temperature, isn't tested here.", "the_layer_alone_in_rev-vdW-DF2": {"copies_by_their_bonds": {"Cl to 1 Si": 7, "Cl to 1 Mo and 1 Si": 3}, "it_rebuilds_the_face": "It moves atoms of the slab by up to about 1.3 Å."}, "known_errors": ["Against 9 binding energies of H, O and small molecules on Ru, Rh and Ir, derived from measurements, the mean absolute error was 0.33 eV (29% of the mean size) in rev-vdW-DF2, 0.49 (43%) in r²SCAN+rVV10, 0.33 (29%) in optB88-vdW and 0.29 (25%) in RPBE. In rev-vdW-DF2, all of them were too strong. RPBE's error is mostly that of NH₃ and two alkanes, which it binds too weakly or not at all. In rev-vdW-DF2, 7 differences between them of over 0.2 eV (0.61 on average) were 25% off, and 100% had the right sign. So rev-vdW-DF2 missed our pass mark (0.2 eV and 25%, with differences under 50% off and 85% right in sign). Trends between faces are barely tested. No measured case had a halogen, a precursor or a large ligand, or was on Mo or a compound.", "That check is of clean faces. Among spectators only two values were checked, water's binding among O on Ru and CO's barrier to burning among O on Rh (with 0.44 of a layer, against the measured 0.5), and the mean absolute error was 0.18 eV (20% of the mean size) in rev-vdW-DF2, 0.33 (37%) in r²SCAN+rVV10, 0.18 (21%) in optB88-vdW and 0.27 (30%) in RPBE. These are too few for a pass.", "A lower arrangement may exist. A fragment that is no step's reactant has seldom had such a start.", "Of 161 random states and tops on covered faces, a search twice as long from another seed found one lower by over 0.1 eV for 29 (18%), by 1.12 eV at most, and only a higher one for 25. It found one for 1 of the 2 that had none.", "In 14 random cases with no spin in the narrower cells, VASP's r²SCAN+rVV10 gave the saddles' heights over their two ends within 0.008 eV of this program's on average (1.0% of their mean size), and 0.04 eV at worst."], "search": "The learned potential PET-MAD relaxed 124 starts, and then 64 changes to the lowest. Some were set aside, as a spectator rose out of contact with the slab (20 starts); it bonded to a spectator (17 starts); one of the slab's atoms left its site (5 starts); it broke up (2 starts). Another learned potential relaxed the lowest again. DFT relaxed 3 of the proposed structures.", "reaction": "2 HCl(g) + SiH4(g) → SiHCl2* + 2.5 H2(g)", "its_energy_eV": {"covered": {"optB88-vdW": -1.07, "RPBE": 0.58, "signs": "differ, but only by RPBE's"}, "clean": {"rev-vdW-DF2": -2.61, "r²SCAN+rVV10": -2.74, "optB88-vdW": -2.72, "RPBE": -1.91}}, "rise_from_the_clean_face_eV": {"r²SCAN+rVV10": 1.82, "optB88-vdW": 1.65, "RPBE": 2.49, "signs": "agree"}, "in_rev-vdW-DF2": {"bonded": "Si to 1 Si", "bonded_on_the_clean_face": "Si to 1 Si", "bonds_to_the_slab_Å": {"Si2–Si(s)": [2.42]}, "own_bonds_Å": {"Cl1–Si2": 2.07, "Si2–H3": 1.48, "Si2–Cl4": 2.05}, "bader_charge_e": 0.03, "bader_charges_e": {"Cl1": -0.73, "Si2": 2.08, "H3": -0.61, "Cl4": -0.72}, "work_function_eV": {"the_layer_alone": 5.72, "with_it": 5.8}, "wavenumbers_cm-1": "60 85 93 108 118 198 265 490 545 676 802 2200", "to_the_nearest_spectators_Å": ["Cl4–Cl(l) 3.19", "Si2–Cl(l) 3.28", "Cl1–Cl(l) 3.43"], "structure_Å": "Cl1 0.00 0.00 2.14; Si2 -2.04 0.03 1.80; H3 -2.69 -1.16 2.41; Cl4 -2.78 1.61 2.86; Si(s) -2.21 0.12 -0.62; Cl(l) -2.03 4.43 1.58; Cl(l) -1.17 -3.14 1.68; Cl(l) 0.90 3.22 1.39"}, "doubts": ["Some of these results are doubtful; see the notes after them."], "notes_on_the_results": {"doubts": ["SiHCl2*, with the layer, moves an atom of the slab by about 1.7 Å, so it doesn't simply lie on the face as that was cut.", "In rev-vdW-DF2 1 of 5 starts of SiHCl2* on the clean face didn't stay as they were. The lowest of those became SiHCl* + Cl*, 0.03 eV below the given state, which may be short-lived."]}, "run_times": ["a search for a fragment's layers with the learned potential PET-MAD (102 atoms): 1,778 s on 16 vCPUs (AMD EPYC).", "anneals by molecular dynamics, and relaxations with a learned potential, and not DFT (94 atoms): 93 s on one shared H100.", "relaxations with a learned potential, and not DFT, 2 runs (94 to 98 atoms): 1 s each on one shared H100.", "rev-vdW-DF2 relaxation of a slab in our DFT code, 8 runs (94 to 98 atoms): 45 to 120 s each on 16 vCPUs (AMD EPYC, Intel Xeon).", "rev-vdW-DF2 single point on a slab in our DFT code, with a search for lower electronic states, 5 runs (94 to 98 atoms): 30 to 303 s each on 16 vCPUs (AMD EPYC, Intel Xeon).", "a search for a fragment's poses with the learned potential PET-MAD (88 atoms): 485 s on 16 vCPUs (AMD EPYC).", "a search for a fragment's poses among spectators with the learned potential PET-MAD (98 atoms): 634 s on 16 vCPUs (AMD EPYC).", "r²SCAN+rVV10 single point on a slab in our DFT code, with a search for lower electronic states, 3 runs (94 to 98 atoms): 91 to 166 s each on 16 vCPUs (AMD EPYC, Intel Xeon).", "optB88-vdW single point on a slab in our DFT code, with a search for lower electronic states, 3 runs (94 to 98 atoms): 32 to 59 s each on 16 vCPUs (AMD EPYC).", "RPBE single point on a slab in our DFT code, with a search for lower electronic states, 3 runs (94 to 98 atoms): 29 to 38 s each on 16 vCPUs (AMD EPYC).", "rev-vdW-DF2 force constants of an adsorbate by finite differences in our DFT code (98 atoms): 283 s on 16 vCPUs (AMD EPYC)."]}